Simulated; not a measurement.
{"formula": "NiFeS4", "space_group": "P2_1/c", "property": "band gap", "method": {"name": "HSE06, without phonons or spin–orbit coupling", "program": "dft", "known_error": "In our tests on 44 magnetic insulators of 3d metals, HSE06 missed the measured gap, mostly an edge of absorption, by 0.7 eV on average, and was usually too wide."}, "notes": ["If this gap lies between the filled and the empty d levels of Fe, HSE06 may overstate it, since in pyrite it sets such levels over 1 eV farther apart than GW does (Zhang and Jiang, 2021, Front. Chem. 9, 747972).", "HSE06 can open a false gap in a magnetic chalcogenide, pnictide or intermetallic compound of V, Cr, Fe, Co or Ni that is really a metal, or make a real gap far too wide: in one of our tests three times the measured one.", "Coordinates of k are in the reciprocal axes of the conventional cell.", "The remaining notes are on the crystal's structure and ground state.", "r²SCAN's large moments can open a gap in a chalcogenide or pnictide of Fe, Co or Ni that is really a metal, as FeSe is, though a real gap may also be over twice as wide.", "r²SCAN can choose the wrong magnetic order, or give one to a crystal that really has none."], "values": {"band_gap_eV": 2.01, "gap_type": "indirect", "valence_top_at": "zone-boundary point k = (0, 0.5, 0)", "conduction_bottom_at": "Γ", "least_direct_gap_eV": 2.19, "least_direct_gap_at": "Γ"}, "structure": {"cell": {"a": 5.556, "b": 5.537, "c": 5.532, "beta": 89.83}, "sites": [["Ni", "2a", 0, 0, 0], ["Fe", "2d", 0.5, 0, 0.5], ["S", "4e", 0.1187, 0.1037, 0.6039], ["S", "4e", 0.4001, 0.6173, 0.6176]], "relaxed_in": "r²SCAN", "starting_structure": "a calculated one from the Materials Project"}, "ground_state": {"method": "r²SCAN", "program": "dft", "energy_above_hull_meV_per_atom": 14, "band_gap_eV": 0.69, "magnetic_order": "antiferromagnetic"}, "run_times": {"this_property": ["HSE06 single point with band energies (12 atoms, 54 k-points, bands at 8 k-points, spin-polarised): 65 s on 16 vCPUs (AMD EPYC)."]}}